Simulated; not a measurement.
{"formula": "Mg2AlSi2", "space_group": "P4/mbm", "property": "electric field gradients and quadrupole couplings", "method": {"name": "r²SCAN", "program": "dft", "known_error": "In our tests on 74 crystals, 83 quadrupole couplings of various elements lay typically 10% from the measured ones, and within 25% four times in five, though small ones can be far off."}, "notes": ["The gradients are for atoms at rest. Vzz is the tensor's principal value of largest size. A coupling is the size of eQVzz/h, for the isotope's tabulated quadrupole moment Q (Stone, IAEA, INDC(NDS)-0833, 2021)."], "caution": "Some of these results are doubtful; see the notes after them.", "structure": {"cell": {"a": 6.514, "c": 4.202}, "sites": [["Mg", "4g", 0.1789, 0.6789, 0], ["Al", "2b", 0, 0, 0.5], ["Si", "4h", 0.373, 0.873, 0.5]], "relaxed_in": "r²SCAN", "starting_structure": "a calculated one from the Alexandria database"}, "values": {"sites": {"Mg": {"Vzz_1e21_V_per_m2": 0.52, "asymmetry": 0.24, "isotope": "25Mg", "quadrupole_coupling_size_MHz": 2.5, "highest_NQR_line_MHz": 0.741}, "Al": {"Vzz_1e21_V_per_m2": 1.21, "asymmetry": 0.0, "Vzz_axis": "along c", "isotope": "27Al", "quadrupole_coupling_size_MHz": 4.3, "highest_NQR_line_MHz": 1.29}, "Si": {"Vzz_1e21_V_per_m2": 0.91, "asymmetry": 0.54}}}, "ground_state": {"method": "r²SCAN", "program": "dft", "energy_above_hull_meV_per_atom": 124, "magnetic_order": "none"}, "notes_on_the_results": {"notes": ["By Löwdin's projections, Al's p orbital along the axis of Vzz holds 1.05 electrons, and the two across it 0.78 each on average. These counts move charge from anions to cations, so they compare only between sites with like neighbours, and to about 0.03 electron. In our tests such counts followed large changes of a gradient, but not always those of about 10%.", "At Mg and Si, a coarser mesh of k-points may change the gradient by up to a quarter, or by 0.04 × 10²¹ V/m² where it is small."]}, "run_times": {"this_property": ["r²SCAN single point with electric field gradients (10 atoms, 2,106 k-points): 8 s on 16 vCPUs (AMD EPYC).", "r²SCAN single point with electric field gradients (10 atoms, 980 k-points): 12 s on 4 vCPUs (AMD EPYC).", "r²SCAN single point (10 atoms, 504 k-points): 12 s on 4 vCPUs (AMD EPYC).", "Together these used 3.7 vCPU-minutes."]}}